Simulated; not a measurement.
{"formula": "CoSbSe", "space_group": "P2_13", "property": "elastic stiffness", "method": {"name": "r²SCAN, from the stresses under strains of about 1% with the atoms relaxed, at 0 K", "program": "dft", "known_error": "In our tests of r²SCAN on semiconductors and insulators without moments, the bulk modulus was typically 6% from the measured one (167 crystals), and the shear modulus 4%, mostly too high (57)."}, "notes": ["The constants are the independent ones, in Voigt's notation.", "The first three moduli are a polycrystal's, as Hill's means of Reuss's and Voigt's bounds, and they give the sound speeds and the Debye temperature. The hydrostatic bulk modulus is a single crystal's, in the limit of zero pressure. The minimum conductivity is Cahill's estimate of what vibrations alone would carry in the same solid fully disordered, at high temperature, and isn't the crystal's.", "An elastically stable crystal can still have unstable vibrations.", "The values leave out spin–orbit coupling."], "caution": "The crystal's structure or ground state is in some doubt; see the notes after the results.", "values": {"bulk_modulus_GPa": 110, "shear_modulus_GPa": 84.7, "young_modulus_GPa": 202, "poisson_ratio": 0.19, "elastically_stable": true, "elastic_constants_GPa": {"C11": 247, "C12": 41.6, "C44": 74.5}, "density_g_per_cm3": 7.96, "hydrostatic_bulk_modulus_GPa": 110, "bulk_modulus_bounds_GPa": [110, 110], "shear_modulus_bounds_GPa": [83.7, 85.7], "universal_anisotropy_index": 0.12, "bulk_over_shear_modulus": 1.3, "young_moduli_along_x_y_z_GPa": [235, 235, 235], "linear_compressibilities_along_x_y_z_per_TPa": [3.03, 3.03, 3.03], "longitudinal_sound_speed_km_per_s": 5.29, "transverse_sound_speed_km_per_s": 3.26, "mean_sound_speed_km_per_s": 3.6, "debye_temperature_K": 408, "minimum_lattice_thermal_conductivity_W_per_m_K": 0.96}, "measured": ["Measured on CoSbSe (marcasite type, Pnnm): density 7.68 g/cm³ (298 K, X-ray density)."], "structure": {"cell": {"a": 6.006}, "sites": [["Co", "4a", 0.2583, 0.2583, 0.2583], ["Sb", "4a", 0.6218, 0.6218, 0.6218], ["Se", "4a", 0.8751, 0.8751, 0.8751]], "relaxed_in": "r²SCAN", "starting_structure": "a calculated one from the Alexandria database"}, "ground_state": {"method": "r²SCAN", "program": "dft", "energy_above_hull_meV_per_atom": 26, "magnetic_order": "none"}, "notes_on_the_results": {"notes": ["The remaining notes are on the crystal's structure and ground state.", "The crystal lies 26 meV per atom above another structure of this formula, one built by analogy with a form of CoSbS, in space group Pmn2_1.", "Without spin–orbit coupling, a narrow gap in r²SCAN of a compound of Sb, Te, Hg or Tl can be too wide as well as too narrow."]}, "run_times": {"this_property": ["r²SCAN relaxation in a fixed cell for the elastic constants, 2 runs (12 atoms, 250 k-points, 4 steps): 47 to 63 s each on 16 vCPUs (Intel Xeon)."]}}